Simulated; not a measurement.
{"material": "amorphous SiO₂/largely crystalline HfO₂ with an oxide layer of 75% Ge and 25% Be", "family": "dipole layers between amorphous silica and largely crystalline hafnia", "design": {"dopant": "Ge", "codopant": "Be", "share": 25}, "added_cations_1e14_per_cm2": {"Be": 1.81, "Ge": 5.44}, "method": "Learned potentials made this structure. NEP89 quenched the two films, and PET-MAD relaxed them, and then, with every mass set to 25 u, melted the middle of the stack at 5000 K, held it at 3200 K for 4.5 ps, cooled it to 1400 K in 9 ps and then to 100 K, and relaxed it. r²SCAN at 500 eV (PAW, Γ point, dipole correction) then relaxed it for up to 12 steps, towards 0.12 eV/Å. Atoms tagged 0 stayed where the potentials put them, and those tagged 2 moved as one body. The undoped stacks' and crystalline oxides' values were calculated beforehand in the DFT code, with the same PAW files. A threshold shift is the vacuum step of a blank, which is the same stack with a layer of HfO₂, less this stack's.", "check_against_measurements": "This method missed its check: for six elements, differences between mean shifts were 0.32 V off, where 0.25 was allowed and predicting no change gives 0.44. That supports a large change's direction, and not its size. The other quantities are unchecked. No measured shift was compared for Be. No measured shift was compared for Ge.", "limits": "There is no silicon channel, gate metal or fixed charge, and the layer was put at the interface by hand. The potentials have no explicit long-range electrostatics. PET-MAD's energies favour large dipoles more than r²SCAN's do, so it probably exaggerates differences between layers. The slab's free faces can set its gap. The melt's height is fixed by an assumed volume for each oxide, which the added thickness mostly repeats.", "note": "This is one small glass. Its step scatters from glass to glass by 0.6 to 1.2 V, depending on the layer, so only the mean of many is a prediction. A state's shares are as the DFT code divides it among the atoms, and another division would give other shares.", "zero_of_the_shifts": "The blank only adds HfO₂ to HfO₂, which should shift nothing, yet its vacuum step lies 0.26 ± 0.05 V from that of the stack with no layer, for an unknown cause. So the zero of these shifts is unsure by about that much, and those from the blank were mostly more negative than the measured ones. This layer's mean shift is negative from the blank and positive from the stack with no layer, so the calculation doesn't show which way it moves a threshold.", "threshold_shift_of_all_cells_V": {"mean": -0.013, "standard_error": 0.083, "cells": 125, "mean_from_the_stack_with_no_layer": 0.26}, "r2SCAN": {"vacuum_step_hafnia_less_silica_eV": -1.16, "slab_gap_eV": 4.139, "highest_filled_state_shares": {"Si": 0.0, "O": 0.95, "Hf": 0.04, "Be": 0.0, "Ge": 0.0}, "lowest_empty_state_shares": {"Si": 0.03, "O": 0.61, "Hf": 0.15, "Be": 0.02, "Ge": 0.19}, "threshold_shift_V": -0.441, "largest_force_left_eV_per_angstrom": 0.092, "dopants": {"Be": {"effective_coordination_number": 3.42, "oxygen_bond_angstrom": 1.589, "share_of_its_oxygens_on_Si": 0.14, "share_of_its_oxygens_on_Hf": 0.71}, "Ge": {"effective_coordination_number": 4.06, "oxygen_bond_angstrom": 1.755, "share_of_its_oxygens_on_Si": 0.2, "share_of_its_oxygens_on_Hf": 0.5}}, "Si_O_Si_bridges": 45, "oxygens_on_one_Si": 6, "O_O_bonds": 0}, "structure_from_the_learned_potentials": {"cell_angstrom": [10.5, 10.5, 29.0], "elements": "Si Si Si Si O Si O O O O O O O O Si O Si O O O O Si Si O Si O Si Si O Si O Si O O Si O O Si Si O Si O O O Si O Si O O O O O O O O Si O O O Si O O O O O O Si O O O Si O O O O Hf Hf Hf O O Hf O Hf O Hf O O Hf O O Hf Hf O O Hf Hf O O Hf Hf O O O O Hf O O Hf O Hf O O Hf O O O O O O O Hf O O O O Hf Hf O O O O O Hf Hf O O O O O O O O Hf Hf O O O O O Be Ge O Ge Ge O Ge O O O Ge Ge O Be O O O", "tags": "1011010101001010100110011001000000101001000111001101111100101101010111101222222221111221111221211111112211122121212122121112112122111222121222221111111111111111111111", "positions_angstrom": [[6.042, 0.0, 13.104], [0.029, 0.477, 6.357], [4.421, 1.287, 10.846], [1.509, 0.943, 10.023], [0.359, 4.674, 5.718], [10.093, 3.327, 10.816], [9.82, 3.483, 7.74], [9.861, 3.45, 12.417], [0.684, 6.24, 7.927], [6.858, 8.151, 11.291], [0.181, 1.954, 5.705], [3.672, 9.9, 8.009], [10.416, 7.237, 10.155], [10.15, 7.222, 5.729], [4.315, 4.139, 9.637], [7.643, 7.976, 5.806], [10.368, 5.913, 9.268], [6.54, 6.491, 7.605], [8.519, 3.264, 5.437], [5.204, 0.458, 9.657], [1.856, 7.141, 11.799], [5.299, 6.483, 8.616], [2.772, 0.63, 7.408], [2.917, 5.043, 13.118], [8.174, 9.176, 11.472], [7.267, 3.893, 7.659], [9.726, 9.904, 8.878], [3.063, 6.006, 11.781], [4.418, 3.445, 8.108], [9.18, 8.419, 6.233], [9.658, 9.838, 5.557], [4.358, 3.107, 6.538], [4.987, 6.878, 5.526], [2.139, 1.494, 8.636], [3.725, 4.882, 14.514], [1.559, 10.446, 6.565], [5.309, 9.048, 13.137], [0.732, 6.16, 6.297], [6.57, 6.749, 6.016], [5.337, 8.093, 8.922], [3.713, 6.039, 6.189], [9.44, 8.628, 7.852], [3.912, 6.239, 7.793], [4.539, 2.877, 10.595], [4.585, 9.475, 9.295], [4.526, 6.741, 11.97], [8.556, 4.02, 8.614], [9.779, 0.637, 7.801], [5.949, 0.594, 14.583], [5.271, 4.499, 14.287], [2.232, 6.563, 5.796], [0.473, 2.002, 10.635], [5.494, 5.288, 9.668], [9.606, 8.587, 12.075], [8.655, 3.21, 10.02], [0.191, 7.363, 11.736], [7.074, 5.351, 5.366], [8.817, 5.601, 8.937], [10.208, 6.202, 12.707], [9.993, 3.36, 6.128], [0.358, 4.633, 10.181], [4.183, 8.997, 10.813], [3.708, 4.437, 5.841], [0.669, 10.065, 9.696], [3.584, 1.677, 6.449], [2.835, 0.842, 10.965], [7.146, 3.866, 6.034], [3.133, 5.041, 10.432], [5.194, 1.042, 12.222], [8.561, 9.843, 10.017], [5.25, 8.18, 11.772], [5.812, 2.971, 5.804], [7.608, 6.738, 17.83], [0.756, 6.632, 23.581], [7.759, 6.632, 23.574], [4.259, 0.013, 22.104], [6.008, 2.678, 23.204], [7.758, 0.015, 22.105], [6.008, 4.148, 21.811], [9.51, 6.677, 21.618], [9.507, 2.677, 23.211], [4.228, 0.242, 19.988], [4.247, 9.462, 18.329], [7.441, 2.835, 19.146], [0.776, 9.53, 18.259], [6.01, 6.676, 21.618], [9.509, 4.149, 21.82], [4.358, 3.76, 17.646], [1.026, 7.044, 15.665], [4.171, 5.581, 20.008], [6.779, 0.915, 16.257], [7.759, 5.263, 22.101], [7.754, 3.825, 23.631], [4.23, 8.075, 19.743], [0.759, 5.265, 22.107], [7.832, 4.569, 18.002], [8.561, 1.582, 15.813], [7.472, 8.114, 19.94], [0.801, 4.222, 18.47], [2.464, 1.558, 19.498], [5.825, 0.178, 17.955], [7.594, 9.437, 16.306], [2.505, 1.429, 21.621], [2.507, 9.401, 21.82], [9.348, 1.819, 19.536], [0.86, 0.167, 19.98], [2.585, 0.166, 17.982], [0.756, 0.015, 22.107], [6.01, 1.426, 21.621], [5.97, 6.802, 19.422], [2.504, 6.68, 21.623], [9.954, 5.753, 17.691], [4.258, 5.264, 22.102], [0.81, 7.982, 19.575], [4.26, 6.63, 23.577], [3.18, 3.766, 15.591], [9.507, 9.4, 21.815], [4.259, 3.823, 23.629], [4.29, 2.694, 19.334], [6.009, 9.398, 21.814], [6.038, 1.46, 19.54], [7.875, 5.508, 19.896], [2.482, 5.558, 17.792], [0.758, 1.383, 23.582], [10.106, 4.787, 15.016], [9.121, 7.276, 19.448], [2.508, 2.677, 23.207], [10.132, 0.844, 17.963], [7.757, 9.074, 23.632], [0.755, 9.075, 23.632], [7.817, 0.482, 19.987], [9.521, 8.601, 17.938], [2.558, 6.822, 19.605], [2.507, 7.928, 23.208], [4.259, 9.072, 23.631], [0.758, 3.826, 23.634], [5.477, 7.987, 17.537], [7.758, 1.383, 23.58], [0.956, 5.434, 19.992], [4.257, 1.381, 23.576], [2.508, 4.15, 21.818], [9.508, 1.428, 21.624], [6.009, 7.926, 23.204], [9.507, 7.927, 23.204], [5.769, 5.056, 18.115], [7.738, 5.097, 13.298], [9.54, 3.364, 18.115], [2.618, 8.175, 17.59], [0.791, 2.741, 19.841], [9.201, 8.949, 16.383], [2.504, 6.791, 16.491], [10.49, 9.847, 16.01], [6.75, 5.31, 14.718], [9.991, 6.255, 15.982], [7.563, 10.297, 12.507], [10.176, 1.07, 16.166], [7.606, 4.584, 16.035], [6.327, 6.966, 15.089], [8.876, 7.515, 15.618], [6.971, 7.774, 16.502], [9.452, 4.823, 13.386], [0.917, 2.082, 15.568], [2.087, 2.79, 16.133], [3.699, 6.309, 15.357], [5.659, 2.526, 16.919], [2.284, 2.923, 17.731]]}, "structure_after_r2SCAN": {"cell_angstrom": [10.5, 10.5, 29.0], "elements": "Si Si Si Si O Si O O O O O O O O Si O Si O O O O Si Si O Si O Si Si O Si O Si O O Si O O Si Si O Si O O O Si O Si O O O O O O O O Si O O O Si O O O O O O Si O O O Si O O O O Hf Hf Hf O O Hf O Hf O Hf O O Hf O O Hf Hf O O Hf Hf O O Hf Hf O O O O Hf O O Hf O Hf O O Hf O O O O O O O Hf O O O O Hf Hf O O O O O Hf Hf O O O O O O O O Hf Hf O O O O O Be Ge O Ge Ge O Ge O O O Ge Ge O Be O O O", "tags": "1011010101001010100110011001000000101001000111001101111100101101010111101222222221111221111221211111112211122121212122121112112122111222121222221111111111111111111111", "positions_angstrom": [[6.053, -0.01, 13.109], [0.029, 0.477, 6.357], [4.425, 1.282, 10.852], [1.508, 0.946, 10.025], [0.359, 4.674, 5.718], [10.092, 3.332, 10.821], [9.82, 3.483, 7.74], [9.862, 3.467, 12.419], [0.684, 6.24, 7.927], [6.861, 8.149, 11.286], [0.181, 1.954, 5.705], [3.672, 9.9, 8.009], [10.426, 7.236, 10.157], [10.15, 7.222, 5.729], [4.32, 4.135, 9.638], [7.643, 7.976, 5.806], [10.369, 5.913, 9.269], [6.54, 6.491, 7.605], [8.519, 3.264, 5.437], [5.21, 0.448, 9.666], [1.859, 7.134, 11.808], [5.299, 6.483, 8.616], [2.772, 0.63, 7.408], [2.931, 5.043, 13.128], [8.179, 9.173, 11.468], [7.267, 3.893, 7.659], [9.726, 9.904, 8.878], [3.068, 6.003, 11.792], [4.418, 3.445, 8.108], [9.18, 8.419, 6.233], [9.658, 9.838, 5.557], [4.358, 3.107, 6.538], [4.987, 6.878, 5.526], [2.139, 1.494, 8.636], [3.728, 4.892, 14.534], [1.559, 10.446, 6.565], [5.318, 9.038, 13.142], [0.732, 6.16, 6.297], [6.57, 6.749, 6.016], [5.335, 8.094, 8.914], [3.713, 6.039, 6.189], [9.44, 8.628, 7.852], [3.912, 6.239, 7.793], [4.546, 2.869, 10.592], [4.584, 9.472, 9.299], [4.531, 6.74, 11.971], [8.556, 4.02, 8.614], [9.779, 0.637, 7.801], [6.008, 0.572, 14.592], [5.279, 4.524, 14.312], [2.232, 6.563, 5.796], [0.479, 2.009, 10.64], [5.502, 5.282, 9.661], [9.616, 8.593, 12.069], [8.658, 3.21, 10.022], [0.196, 7.361, 11.74], [7.074, 5.351, 5.366], [8.817, 5.601, 8.937], [10.199, 6.21, 12.71], [9.993, 3.36, 6.128], [0.357, 4.634, 10.18], [4.186, 8.986, 10.815], [3.708, 4.437, 5.841], [0.669, 10.069, 9.693], [3.584, 1.677, 6.449], [2.838, 0.833, 10.959], [7.146, 3.866, 6.034], [3.142, 5.04, 10.438], [5.184, 1.024, 12.234], [8.561, 9.844, 10.014], [5.257, 8.175, 11.775], [5.812, 2.971, 5.804], [7.648, 6.702, 17.898], [0.804, 6.605, 23.641], [7.808, 6.605, 23.634], [4.307, -0.014, 22.164], [6.057, 2.651, 23.264], [7.807, -0.012, 22.165], [6.057, 4.121, 21.872], [9.559, 6.65, 21.679], [9.556, 2.65, 23.271], [4.276, 0.21, 20.052], [4.294, 9.44, 18.386], [7.451, 2.782, 19.158], [0.816, 9.508, 18.31], [6.058, 6.649, 21.678], [9.558, 4.122, 21.88], [4.39, 3.738, 17.663], [1.046, 7.05, 15.725], [4.213, 5.551, 20.063], [6.803, 0.913, 16.281], [7.808, 5.236, 22.161], [7.803, 3.798, 23.692], [4.272, 8.057, 19.802], [0.807, 5.238, 22.167], [7.846, 4.533, 18.047], [8.589, 1.586, 15.88], [7.53, 8.073, 20.014], [0.84, 4.198, 18.526], [2.509, 1.537, 19.55], [5.837, 0.195, 17.981], [7.634, 9.438, 16.376], [2.554, 1.402, 21.682], [2.556, 9.374, 21.88], [9.394, 1.794, 19.591], [0.89, 0.147, 20.031], [2.627, 0.146, 18.05], [0.805, -0.012, 22.167], [6.059, 1.398, 21.681], [6.013, 6.78, 19.477], [2.553, 6.652, 21.683], [10.005, 5.731, 17.729], [4.307, 5.237, 22.163], [0.88, 7.964, 19.616], [4.309, 6.603, 23.637], [3.167, 3.782, 15.602], [9.556, 9.373, 21.875], [4.308, 3.796, 23.69], [4.344, 2.644, 19.33], [6.058, 9.37, 21.874], [6.082, 1.41, 19.611], [7.918, 5.466, 19.946], [2.524, 5.543, 17.828], [0.806, 1.356, 23.642], [10.135, 4.799, 15.023], [9.17, 7.239, 19.506], [2.557, 2.65, 23.267], [10.184, 0.845, 18.009], [7.805, 9.047, 23.692], [0.804, 9.048, 23.692], [7.867, 0.457, 20.045], [9.552, 8.584, 18.004], [2.612, 6.795, 19.662], [2.556, 7.901, 23.268], [4.308, 9.045, 23.691], [0.807, 3.798, 23.694], [5.547, 7.974, 17.616], [7.807, 1.356, 23.641], [1.006, 5.41, 20.047], [4.306, 1.354, 23.636], [2.557, 4.123, 21.878], [9.556, 1.401, 21.685], [6.057, 7.899, 23.264], [9.556, 7.9, 23.265], [5.792, 5.023, 18.168], [7.746, 5.103, 13.338], [9.568, 3.359, 18.214], [2.676, 8.163, 17.626], [0.844, 2.721, 19.9], [9.234, 8.941, 16.451], [2.53, 6.784, 16.536], [10.51, 9.835, 16.058], [6.761, 5.318, 14.763], [10.02, 6.242, 16.028], [7.566, 10.298, 12.493], [10.207, 1.06, 16.213], [7.631, 4.59, 16.072], [6.355, 6.972, 15.155], [8.898, 7.507, 15.693], [7.035, 7.759, 16.57], [9.458, 4.831, 13.405], [0.945, 2.065, 15.604], [2.105, 2.788, 16.171], [3.695, 6.319, 15.363], [5.671, 2.535, 16.863], [2.316, 2.904, 17.764]]}, "run_times": ["melt and quench of 2 cells with the learned potential PET-MAD, 64 runs (166 atoms): 2,776 to 7,722 s each on 4 vCPUs (AMD EPYC, Intel Xeon).", "r²SCAN relaxation, 128 runs (166 atoms): 108 to 814 s each on 16 vCPUs (AMD EPYC, Intel Xeon).", "HSE06 single point, 4 runs (166 atoms): 473 to 689 s each on 16 vCPUs (AMD EPYC)."]}